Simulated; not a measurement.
{"formula": "Os2OF8", "space_group": "C2/m", "property": "Mössbauer parameters", "of": {"nucleus": "189Os"}, "method": {"name": "r²SCAN+rVV10", "program": "dft", "known_error": "These runs use the DFT code's usual PAW data, as the ground state did."}, "notes": ["The parameters are for atoms at rest. Velocities are for the γ ray of 36.2 keV. The coupling is eQVzz, for the ground level's tabulated quadrupole moment Q of +860 mb (Stone, IAEA, INDC(NDS)-0833, 2021).", "The hyperfine field rests on the calculated magnetic order, leaves out its orbital and dipolar parts, which can be as large, and isn't given as a value. It has hardly been tested at this nucleus, and may be several times off.", "The isomer shift is against a source of ¹⁸⁹Ir, from the density at the nucleus by a straight line that is fitted to the measured shifts of 5 sites. So few sites, none of them in an alloy, make the known error itself unsure, and three of them are complex ions, which we calculated in salts of our own choice. We haven't compared this nucleus's calculated couplings with measured ones.", "Spin–orbit coupling is left out, which can move the gradients at and beside Os. In our tests it moved some heavy elements' by next to nothing, and Bi's in Bi₂Se₃ by over half.", "The gradients are those of the magnetic state, whose order, uneven filling of the orbitals or slight distortion can give a site a gradient or an asymmetry that the structure's symmetry forbids.", "The gradient at Os depends on how its open d shell is filled, which spin–orbit coupling, left out here, can change. In our tests on four salts of Fe with nearly degenerate d orbitals, the splittings were mostly 1.6 to 3 times too large.", "The remaining notes are on the crystal's structure and ground state.", "Without a U, the gap in r²SCAN+rVV10 of a compound with moments on an open d shell can be several times too narrow.", "With spin–orbit coupling a gap in r²SCAN+rVV10 is usually too narrow, so it needn't be nearer the real one than the gap without.", "The magnetic orders were compared without spin–orbit coupling, which is strong on Os, and can change which is lowest.", "r²SCAN+rVV10 can choose the wrong magnetic order, or give one to a crystal that really has none."], "structure": {"cell": {"a": 5.938, "b": 8.584, "c": 6.265, "beta": 89.96}, "sites": [["Os", "4i", 0.1134, 0, 0.7335], ["O", "2a", 0, 0, 0], ["F", "4i", 0.1893, 0, 0.4193], ["F", "4i", 0.4109, 0, 0.8108], ["F", "8j", 0.1127, 0.2175, 0.7126]], "relaxed_in": "r²SCAN+rVV10", "starting_structure": "a calculated one from the Alexandria database"}, "values": {"sites": {"Os": {"isomer_shift_mm_per_s": 0.29, "quadrupole_coupling_mm_per_s": -19.78, "Vzz_1e21_V_per_m2": -27.8, "asymmetry": 0.49, "Vzz_axis": "along b (towards a neighbouring F)", "contact_hyperfine_field_T": null}}}, "ground_state": {"method": "r²SCAN+rVV10", "program": "dft", "energy_above_hull_meV_per_atom": 49, "magnetic_order": "antiferromagnetic"}, "notes_on_the_results": {"notes": ["At Os the calculation gives a contact hyperfine field of size 105.1 T.", "By Löwdin's projections in the DFT code, Os's d orbitals hold 5.51 electrons, and dxy + dx²−y² − (dxz + dyz)/2 − dz² is −0.03, with z along the axis of Vzz. These counts move charge from anions to cations, so they compare only between sites with like neighbours, and to about 0.03 electron. A positive imbalance makes Vzz more positive, but uneven p orbitals, which aren't counted, often outweigh it."]}, "run_times": {"this_property": ["r²SCAN+rVV10 single point with electric field gradients (22 atoms, 180 k-points, spin-polarised): 22 s on 16 vCPUs (Intel Xeon).", "r²SCAN+rVV10 single point (22 atoms, 180 k-points, spin-polarised): 47 s on 16 vCPUs (Intel Xeon).", "Together these used 18 vCPU-minutes."]}}